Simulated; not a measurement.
{"formula": "Mg2Ti4CN", "space_group": "P-3m1", "property": "Bader charges", "method": {"name": "r²SCAN, with Bader's analysis of the density", "program": "our DFT code", "known_error": "In our tests on over 100 crystals, our DFT code's and VASP's mean charges of an element differed by 0.01 e in the median, and by about 0.3 e at most, in perchlorates, where our DFT code's match a calculation with all the electrons."}, "notes": ["Sites are numbered by element in the order of the structure's list, and are given only where an element's atoms differ by 0.05 e or more.", "A Bader charge is not an oxidation state: in a salt it's usually smaller, and in an alloy it also counts how the atoms share the space.", "Our own script averages the atoms' charges, and gives any maximum of the density on a bond between two like atoms of a non-metal or metalloid to those atoms.", "Electrons between the atoms, as in an electride, count as an atom's unless the density has a maximum there."], "values": {"mean_charges_e": {"Mg": 1.14, "Ti": 0.57, "C": -2.59, "N": -2.0}, "charges_of_unlike_sites_e": {"Ti1": 0.28, "Ti2": 0.87}, "mean_basin_volumes_Å3": {"Mg": 9.8, "Ti": 17.8, "C": 17.3, "N": 12.1}}, "structure": {"cell": {"a": 3.074, "c": 14.695}, "sites": [["Mg", "2d", "1/3", "2/3", 0.2527], ["Ti", "2d", "1/3", "2/3", 0.574], ["Ti", "2d", "1/3", "2/3", 0.9233], ["C", "1a", 0, 0, 0], ["N", "1b", 0, 0, 0.5]], "relaxed_in": "r²SCAN", "starting_structure": "a calculated one from the Open Quantum Materials Database"}, "ground_state": {"method": "r²SCAN", "program": "our DFT code", "energy_above_hull_meV_per_atom": 56, "magnetic_order": "none"}, "run_times": {"this_property": ["Our DFT code, r²SCAN single point with Bader charges (8 atoms, 972 k-points): 55 s on 4 vCPUs (AMD EPYC)."]}}